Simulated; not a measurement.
{"formula": "Pd2ZrGa", "space_group": "Fm-3m", "property": "vacancy", "of": {"defect": "Ga vacancy", "charge": 0}, "method": {"name": "r²SCAN supercell, relaxed in a fixed cell", "program": "dft", "known_error": "In 25 pure metals the vacancy's energy was 0.3 eV from the measured one on average and up to 1.1 eV off; no alloy or metallic compound was checked, and of magnetic compounds only two oxides, whose O vacancies were 0.3 and 0.9 eV too high."}, "notes": ["It is in a supercell of 64 atoms that repeats every 11.1 Å.", "In the compound the chemical potential of Ga is at most its element's, and wherever it is lower, the vacancy costs less by as much."], "caution": "Some of these results are doubtful; see the notes after them.", "values": {"formation_energy_with_its_atom_put_in_its_element_eV": 2.3, "the_same_with_no_atom_moved_eV": 2.34, "element_as": "α-Ga (space group Cmce)", "change_of_net_moment_muB": 0.0}, "structure": {"cell": {"a": 6.411}, "sites": [["Pd", "8c", 0.25, 0.25, 0.25], ["Zr", "4a", 0, 0, 0], ["Ga", "4b", 0.5, 0.5, 0.5]], "relaxed_in": "r²SCAN", "starting_structure": "a calculated one from the Materials Cloud three-dimensional crystals database, as copied in the data set Massive Atomic Diversity"}, "ground_state": {"method": "r²SCAN", "program": "dft", "energy_above_hull_meV_per_atom": 52, "magnetic_order": "none"}, "notes_on_the_results": {"notes": ["Another defect let the crystal relax to a form that is 8 meV per atom lower, so the crystal may be unstable, though in a metal so small a gain may come from the sampling of k-points.", "Relaxing moves the nearest atoms: 8 Pd by 0.02 Å inwards; 6 Zr by 0.03 Å inwards.", "A learned potential (PET-OMat) finds the crystal itself ready to distort, which may be its own error, so DFT started from the undistorted crystal. Other minima weren't looked for, and one may be lower.", "The remaining notes are on the crystal's structure and ground state.", "Another structure of this formula, one from Alexandria in space group P6_3/mmc, lies 37 meV per atom below the crystal."]}, "run_times": {"this_property": ["The learned potential PET-OMat, relaxations of a supercell with a vacancy (63 atoms, 1 defect position): 61 s on 16 vCPUs (AMD EPYC).", "r²SCAN relaxation in a fixed cell, 2 runs (3×3×3 k-mesh): 17 s (63 atoms, 4 steps) and 18 s (64 atoms, 3 steps) on 16 vCPUs (AMD EPYC).", "r²SCAN single point, 4 runs (63 atoms): from 13 s (3×3×3 k-mesh) to 49 s (6×6×6 k-mesh) on 16 vCPUs (AMD EPYC), summing to 1.9 min.", "r²SCAN single point, 2 runs (4 atoms): 5 s (432 k-points) and 7 s (3,456 k-points) on 4 vCPUs (AMD EPYC).", "Together these used 56 vCPU-minutes.", "Its runs, timed or not, include those on the perfect crystal, but not any shared ones behind its element's energy."]}}